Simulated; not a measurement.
{"formula": "TiPd2Zn3", "space_group": "P4mm", "property": "relaxed structure and formation energy", "method": {"name": "r²SCAN", "program": "dft", "known_error": "On alloys and other crystals with few anions or none in our tests, it missed measured formation enthalpies by 0.05 eV per atom and volumes by 1.5% on average. Its competing phases and elements may have used any of our builds. Put on one zero, their energies agreed within 0.13 meV per atom in nine of ten, but about one magnetic run in fifty ended in another state."}, "notes": ["A learned potential took the relaxation's first steps, and DFT finished it. No distortion of lower symmetry was looked for, except any that an order of spins or orbitals brings, so the crystal may be unstable against one.", "The hull is built from a list of measured and predicted phases of these elements, in the same method. Most of those were relaxed by a learned potential and then loosely by DFT, which in a few left the potential's cell as it was.", "In our tests the cohesive energies of 22 transition metals missed by 0.4 eV per atom on average, and a compound carries its elements' errors in proportion.", "The states at the Fermi level are averaged over about 0.1 eV.", "A label such as Pd1 counts that element's sites, in the structure's order.", "The formation energy is relative to ω-Ti (lower in r²SCAN than its usual form), fcc Pd (ferromagnetic in r²SCAN, unlike the real metal; the moments lower that metal by about 10 meV per Pd atom) and hcp Zn.", "Our list of phases has no other structure of this formula, so none was compared.", "r²SCAN can give a metal moments that are too large, or that the real one lacks, and can choose the wrong order."], "caution": "Some of these results are doubtful; see the notes after them.", "structure": {"cell": {"a": 3.18, "c": 8.608}, "sites": [["Ti", "1a", 0, 0, 0], ["Pd", "1a", 0, 0, 0.3402], ["Pd", "1b", 0.5, 0.5, 0.8338], ["Zn", "1a", 0, 0, 0.6645], ["Zn", "1b", 0.5, 0.5, 0.1801], ["Zn", "1b", 0.5, 0.5, 0.5008]], "relaxed_in": "r²SCAN", "before_relaxation": {"source": "a calculated one from the Open Quantum Materials Database", "space_group": "P4mm", "cell": {"a": 3.21, "c": 8.677}, "sites": [["Ti", "1a", 0, 0, 0], ["Pd", "1a", 0, 0, 0.3397], ["Pd", "1b", 0.5, 0.5, 0.8372], ["Zn", "1a", 0, 0, 0.6666], ["Zn", "1b", 0.5, 0.5, 0.1782], ["Zn", "1b", 0.5, 0.5, 0.5004]]}}, "values": {"formation_energy_eV_per_atom": -0.429, "energy_above_hull_meV_per_atom": 73, "cohesive_energy_eV_per_atom": 3.31, "band_gap_eV": 0.0, "states_at_fermi_level_per_eV_per_atom": 0.42, "unenhanced_sommerfeld_coefficient_mJ_per_K2_per_mol_of_atoms": 0.99, "density_g_per_cm3": 8.71, "volume_Å3_per_atom": 14.51, "magnetic_order": "antiferromagnetic", "kind_of_order_is_decided_in_this_method": false, "net_moment_μB_per_formula_unit": 0.0, "dimensions_of_bonding": 3, "is_polar": true, "nearest_neighbours_Å": {"Pd–Zn": 2.64, "Zn–Zn": 2.65, "Ti–Pd": 2.67}, "neighbours": {"Ti": "5 Pd (4 at 2.67 and 1 at 2.93 Å), 5 Zn (4 at 2.73 and 1 at 2.89 Å) and 4 Ti at 3.18 Å", "Pd1": "9 Zn (8 at 2.64 and 1 at 2.79 Å) and 1 Ti at 2.93 Å", "Pd2": "4 Ti at 2.67 Å and 6 Zn (4 at 2.68, 1 at 2.87 and 1 at 2.98 Å)", "Zn1": "4 Zn at 2.65 Å, 5 Pd (4 at 2.68 and 1 at 2.79 Å) and 1 Ti at 2.89 Å", "Zn2": "5 Pd (4 at 2.64 and 1 at 2.98 Å), 4 Ti at 2.73 Å and 1 Zn at 2.76 Å", "Zn3": "5 Pd (4 at 2.64 and 1 at 2.87 Å) and 5 Zn (4 at 2.65 and 1 at 2.76 Å)"}, "shortest_distances_of_other_pairs_Å": {"Pd–Pd": 3.18}, "lowest_mixture_of_other_formulas": [{"formula": "PdZn", "space_group": "P4/mmm", "share_of_atoms": 0.444, "formation_energy_eV_per_atom": -0.596, "structure_is_from": "the Materials Project"}, {"formula": "TiZn2", "space_group": "P6_3/mmc", "share_of_atoms": 0.333, "formation_energy_eV_per_atom": -0.29, "structure_is_from": "the Materials Project"}, {"formula": "TiPd2Zn", "space_group": "I4/mmm", "share_of_atoms": 0.222, "formation_energy_eV_per_atom": -0.634, "structure_is_from": "Alexandria"}], "energy_above_that_mixture_meV_per_atom": 73}, "notes_on_the_results": {"notes": ["In a separate calculation of its elastic constants at 0 K, a strain lowered the structure's energy, so it came out mechanically unstable. These values are for it undistorted.", "The magnetic order is undecided, since the lowest states are too close to rank with confidence."]}, "run_times": {"relaxation_and_ground_state": ["The learned potential PET-MAD, first guess at the structure, which DFT may not use (6 atoms): 11 s on 4 vCPUs (AMD EPYC).", "r²SCAN single point, 10 runs: from 8 s (6 atoms, 384 k-points, light settings) to 35 s (12 atoms, 192 k-points, spin-polarised, light settings) on 4 vCPUs (AMD EPYC), summing to 3.7 min.", "r²SCAN single point, 3 runs (spin-polarised): from 17 s (12 atoms, 484 k-points) to 34 s (24 atoms, 96 k-points, light settings) on 16 vCPUs (AMD EPYC), summing to 79 s.", "r²SCAN relaxation (6 atoms, 384 k-points, spin-polarised, 5 steps): 29 s on 4 vCPUs (AMD EPYC).", "r²SCAN relaxation (6 atoms, 968 k-points, spin-polarised, 4 steps): 19 s on 16 vCPUs (AMD EPYC).", "r²SCAN single point (12 atoms, 200 k-points, spin-polarised, light settings): 77 s on 4 vCPUs (AMD EPYC).", "r²SCAN single point with band energies (12 atoms, 484 k-points, bands at 151 k-points, spin-polarised): 37 s on 16 vCPUs (AMD EPYC).", "Together these used 59 vCPU-minutes."]}}